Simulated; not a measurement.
{"molecule": "Zr(vinyl)(NMe2)3", "what": "How tris(dimethylamido)(vinyl)zirconium ionises, takes up an electron and breaks into ions, in the gas", "formula": "C8H21N3Zr", "ligands": {"vinyl": "vinyl", "NMe2": "dimethylamido"}, "about": "Each species is calculated as one molecule in vacuum, in its lowest form found. Molecules are chosen to fill series, and some have never been made.", "series": ["The ions of M(vinyl)(NMe2)3, in the gas", "The ions of Zr(NMe2)3X, in the gas", "The ions of Zr(vinyl)X3, in the gas", "The ions of Zr(vinyl)₄₋ₙ(NMe2)ₙ, in the gas", "Ions by the loss of vinyl from M(vinyl)(NMe2)3, in the gas", "Ions by the loss of X from Zr(NMe2)3X, in the gas", "Ions by the loss of vinyl from Zr(vinyl)X3, in the gas", "Ions by the loss of NMe2 from M(vinyl)(NMe2)3, in the gas", "Ions by the loss of NMe2 from Zr(NMe2)3X, in the gas", "Ions by the loss of X from Zr(vinyl)X3, in the gas"], "method": {"program": "PySCF 2.15.1, with density fitting. Our own code converges most of its orbitals, by direct minimisation, moves the atoms, and does some of its sums in a faster order.", "structures": "Relaxed in ωB97X-D3(BJ) and def2-TZVP (def2-SVP on C and H past 12 atoms), with core potentials beyond Kr, and with diffuse s and p functions for an anion. Differences of its forces gave the harmonic vibrations. Hirshfeld's charges and spins rest on spherical, spin-restricted Hartree–Fock atoms in their ground configurations, with fractional fillings.", "search": "A neutral's shapes, conformers and spins were searched with the learned potential OrbMol-v2, and then with DFT. Each ion was relaxed in its likely spins, first in def2-SVP, from the neutral's structure, from forms that the potential proposed and, with up to 8 atoms, from stretched and bent ones. NMe2⁺ also started with a hydrogen moved on to the radical's N, O or S. An ion is given in the lowest form that any start reached, even if its bonds changed. Other isomers weren't searched for, and may lie lower.", "energies": "Differences of single points on those structures, with all electrons and scalar relativity (X2C), in x2c-TZVPPall with diffuse s, p and d functions (on H, x2c-TZVPall with a diffuse s). Each electronic state is the lowest found in ωB97X-D3(BJ), and the other methods start from it. Open shells are unrestricted, and so is a singlet where that was found to lower it. The main method is ωB97M-V, whose VV10 term is added after convergence, and B2GP-PLYP is a double hybrid. Each species has the spin that is lowest in ωB97M-V, unless all three other functionals put another lower. PBE0, and r²SCAN more so, tend to spread a hole or an extra electron too widely, which makes such ions too stable. An anion counts only if it holds its electron, in ωB97M-V and at its own structure, since the energy of one that doesn't depends on the basis.", "shared_terms": "Every method's value includes the same spin–orbit shift, from two-component X2C with Boettger's screening, in a split-valence basis, with 30% exact and 70% non-collinear Slater exchange, whose spin part is scaled where a transition metal's spin would otherwise change. In tests that scaling itself lowered a state by up to 0.14 eV (2% of an ionisation energy), and which states had it isn't recorded. The shift can also miss much of a degenerate level's lowering, which matters most in small radicals of heavy metals. Adiabatic values and thresholds are for 0 K, with the same unscaled zero-point energies. Vertical ones have none. An affinity is positive where the anion lies below the neutral.", "neutrals_whose_search_was_refined_in_PBE0-D3(BJ)_in_dft": ["Zr(vinyl)(NMe2)3", "Zr(NMe2)3", "C2H3", "NMe2"]}, "checks_against_measurements": ["On 24 measured vertical ionisation energies of transition metals' compounds (d⁰ and d¹⁰ halides and oxides, metallocenes and two carbonyls), ωB97M-V is off by a mean of 0.22 eV (2.3%), which passes the limit of 5% that was set beforehand, as do its trends. It had no case like this one, so this counts as unchecked.", "On 23 measured adiabatic ionisation energies of transition metals' compounds (small oxides, carbonyls, Cp compounds and three monofluorides), ωB97M-V is off by a mean of 0.22 eV (2.9%), which passes the limit of 5% that was set beforehand, as do its trends. It had no case like this one, so this counts as unchecked.", "On 36 measured adiabatic electron affinities of transition metals' compounds (mostly oxides and carbonyls, with only two halides), ωB97M-V is off by a mean of 0.20 eV (9.8%), which passes the limit of 12% that was set beforehand, as do its trends. It had no case like this one, so this counts as unchecked.", "On 14 measured vertical detachment energies (two thirds of them of metal halides' closed-shell anions), ωB97M-V is off by a mean of 0.13 eV (2.7%), but that is too few to judge. It gave no value for 1 more. Its mean signed error is -2.0%, and its largest is 0.22 eV. Its differences between related molecules are 17% off, and 5 of the 5 that are clearly not zero have the right sign. The other methods' mean errors are PBE0-D3(BJ) 11.1% on 14, r²SCAN-D4 15.0% on 14, B2GP-PLYP-D3(BJ) 5.4% on 14, CCSD(T) 1.2% on 14.", "On 16 measured thresholds of dissociative ionisation (of halomethanes, three hydrides and three carbonyls), ωB97M-V is off by a mean of 0.25 eV (2.1%), which passes the limit of 3% that was set beforehand, as do its trends. It had no case like this one, so this counts as unchecked.", "Vertical affinities and the other thresholds have no check of their own."], "check_of_the_search": "120 of these molecules, of up to 25 atoms, were drawn at random and calculated again from other starts, with twice the search. Of 63 main-group ones, 59 kept their ionisation energies and adiabatic affinity within 0.05 eV (about 0.5% of an ionisation energy), and in 1 a value changed by over 0.2 eV or only one search found the ion. Of 57 with a transition metal, 54 kept their ionisation energies and adiabatic affinity within 0.05 eV (about 0.5% of an ionisation energy), and in none a value changed by over 0.2 eV or only one search found the ion.", "check_in_a_second_code": "Psi4 1.11 repeated ωB97M-V's single points for 56 small molecules drawn at random, from its own first guess and with no search for the electronic state. Of 99 adiabatic ionisation energies and affinities, 88 agree within 0.02 eV (about 0.2% of an ionisation energy, or 1% of an affinity), and 9 differ by over 0.1 eV. In 8 of those Psi4's total energies are the higher, as they would be if it stopped in a higher state. The median difference is 0.3 meV. ", "ionisation": {"vertical_ionisation_energy": {"eV": {"ωB97M-V": 7.89, "PBE0-D3(BJ)": 7.37, "r²SCAN-D4": 7.01, "B2GP-PLYP-D3(BJ)": 7.86}, "agreement": "They agree on its sign, and span 0.88 eV (11% of ωB97M-V's).", "of_which_eV": {"spin–orbit": 0.0}}, "adiabatic_ionisation_energy": {"the_ion_is": "rearranged", "eV": {"ωB97M-V": 6.96, "PBE0-D3(BJ)": 6.79, "r²SCAN-D4": 6.67, "B2GP-PLYP-D3(BJ)": 6.95}, "agreement": "They agree on its sign, and span 0.29 eV (4% of ωB97M-V's).", "of_which_eV": {"zero-point": -0.01, "spin–orbit": 0.0}}, "the_ion's_relaxation_from_the_neutral's_structure_in_ωB97M-V_eV": -0.93, "the_orbital_that_is_emptied_in_ωB97M-V": {"percent_on": {"N 2p": 66, "H 1s": 18, "C 2p": 7, "Zr 4d": 6}, "rms_radius_Å": 1.8, "without_that_electron_it_is_a": "doublet"}, "notes": ["Zr(vinyl)(NMe2)3⁺ has 1 new Zr–C contact at a bonding distance (2.52 Å) and 1 new Zr–H contact at a bonding distance (2.24 Å).", "A spectrum is unlikely to show the adiabatic value, since that form is so unlike the neutral, and a barrier may lie between them."]}, "attachment": {"adiabatic_electron_affinity": {"eV": {"ωB97M-V": -0.13, "PBE0-D3(BJ)": -0.01, "r²SCAN-D4": 0.06, "B2GP-PLYP-D3(BJ)": -0.23}, "agreement": "They disagree on its sign, and span 0.29 eV (223% of ωB97M-V's).", "of_which_eV": {"zero-point": 0.18, "spin–orbit": 0.0}}, "anion's_vertical_detachment_energy": {"eV": {"ωB97M-V": 0.39, "PBE0-D3(BJ)": 0.48, "r²SCAN-D4": 0.52, "B2GP-PLYP-D3(BJ)": 0.28}, "agreement": "They agree on its sign, and span 0.24 eV (62% of ωB97M-V's).", "of_which_eV": {"spin–orbit": 0.0}}, "the_extra_electron's_orbital_in_the_relaxed_anion_in_ωB97M-V": {"percent_on": {"Zr 4d": 59, "C 2p": 35}, "rms_radius_Å": 2.1, "without_that_electron_it_is_a": "singlet"}, "notes": ["At the neutral's structure, Zr(vinyl)(NMe2)3⁻ isn't bound in these calculations, so no vertical affinity is given.", "In ωB97M-V the anion lies above the neutral and a free electron, so it's at best metastable."]}, "breaking": {"a_threshold_is": "The least energy that an electron has to bring, for two parts at rest in their lowest forms. An ion can appear later than that, since no barrier or rate of breaking is calculated, and attachment happens only at the molecule's resonances, which aren't calculated either. A negative threshold means that the step gives out energy. To break a bond into neutrals or an ion pair, an electron usually has to excite the molecule first, which can take several eV more than the energy given. Only the breaks that are listed were calculated, and another, such as one within a ligand or the loss of H2 or HX, may need less.", "breaks": [{"parts": [{"species": "Zr(NMe2)3", "name": "tris(dimethylamido)zirconium", "spins": {"Zr(NMe2)3": "doublet", "Zr(NMe2)3⁺": "singlet", "Zr(NMe2)3⁻": "singlet"}, "in_ωB97M-V_eV": {"adiabatic ionisation energy": 5.17, "adiabatic electron affinity": 0.08}}, {"species": "C2H3", "name": "vinyl radical", "spins": {"C2H3": "doublet", "C2H3⁺": "singlet", "C2H3⁻": "singlet"}, "in_ωB97M-V_eV": {"adiabatic ionisation energy": 8.45, "adiabatic electron affinity": 0.7}}], "thresholds": [{"bond dissociation energy at 0 K": "Zr(vinyl)(NMe2)3 → Zr(NMe2)3 + C2H3", "eV": {"ωB97M-V": 3.61, "PBE0-D3(BJ)": 3.45, "r²SCAN-D4": 3.31, "B2GP-PLYP-D3(BJ)": 3.64}, "agreement": "They agree on its sign, and span 0.33 eV (9% of ωB97M-V's).", "of_which_eV": {"zero-point": -0.13, "spin–orbit": 0.0}}, {"dissociative ionisation": "e⁻ + Zr(vinyl)(NMe2)3 → Zr(NMe2)3⁺ + C2H3 + 2 e⁻", "eV": {"ωB97M-V": 8.78, "PBE0-D3(BJ)": 8.6, "r²SCAN-D4": 8.45, "B2GP-PLYP-D3(BJ)": 8.71}, "agreement": "They agree on its sign, and span 0.33 eV (4% of ωB97M-V's).", "of_which_eV": {"zero-point": -0.05, "spin–orbit": 0.0}, "dissociation_energy_of_Zr(vinyl)(NMe2)3⁺_into_these_in_ωB97M-V_eV": 1.82}, {"dissociative ionisation": "e⁻ + Zr(vinyl)(NMe2)3 → Zr(NMe2)3 + C2H3⁺ + 2 e⁻", "eV": {"ωB97M-V": 12.06, "PBE0-D3(BJ)": 12.15, "r²SCAN-D4": 12.06, "B2GP-PLYP-D3(BJ)": 12.21}, "agreement": "They agree on its sign, and span 0.15 eV (1% of ωB97M-V's).", "of_which_eV": {"zero-point": -0.18, "spin–orbit": 0.0}, "dissociation_energy_of_Zr(vinyl)(NMe2)3⁺_into_these_in_ωB97M-V_eV": 5.11}, {"dissociative attachment": "e⁻ + Zr(vinyl)(NMe2)3 → Zr(NMe2)3⁻ + C2H3", "eV": {"ωB97M-V": 3.53, "PBE0-D3(BJ)": 3.38, "r²SCAN-D4": 3.24, "B2GP-PLYP-D3(BJ)": 3.43}, "agreement": "They agree on its sign, and span 0.29 eV (8% of ωB97M-V's).", "of_which_eV": {"zero-point": -0.21, "spin–orbit": 0.0}, "dissociation_energy_of_Zr(vinyl)(NMe2)3⁻_into_these_in_ωB97M-V_eV": 3.4}, {"dissociative attachment": "e⁻ + Zr(vinyl)(NMe2)3 → Zr(NMe2)3 + C2H3⁻", "eV": {"ωB97M-V": 2.91, "PBE0-D3(BJ)": 2.93, "r²SCAN-D4": 2.84, "B2GP-PLYP-D3(BJ)": 3.04}, "agreement": "They agree on its sign, and span 0.20 eV (7% of ωB97M-V's).", "of_which_eV": {"zero-point": -0.15, "spin–orbit": 0.0}, "dissociation_energy_of_Zr(vinyl)(NMe2)3⁻_into_these_in_ωB97M-V_eV": 2.78}, {"ion pair": "e⁻ + Zr(vinyl)(NMe2)3 → Zr(NMe2)3⁺ + C2H3⁻ + e⁻", "eV": {"ωB97M-V": 8.08, "PBE0-D3(BJ)": 8.07, "r²SCAN-D4": 7.99, "B2GP-PLYP-D3(BJ)": 8.11}, "agreement": "They agree on its sign, and span 0.12 eV (1% of ωB97M-V's).", "of_which_eV": {"zero-point": -0.08, "spin–orbit": 0.0}}]}, {"parts": [{"species": "Zr(vinyl)(NMe2)2", "name": "bis(dimethylamido)(vinyl)zirconium", "spins": {"Zr(vinyl)(NMe2)2": "doublet", "Zr(vinyl)(NMe2)2⁺": "singlet", "Zr(vinyl)(NMe2)2⁻": "singlet"}, "in_ωB97M-V_eV": {"adiabatic ionisation energy": 5.33, "adiabatic electron affinity": 0.09}, "notes": ["Zr(vinyl)(NMe2)2 has 1 further Zr–C contact at a bonding distance (2.59 Å) and 1 further Zr–H contact at a bonding distance (2.34 Å)."]}, {"species": "NMe2", "name": "dimethylaminyl radical", "spins": {"NMe2": "doublet", "NMe2⁺": "singlet", "NMe2⁻": "singlet"}, "in_ωB97M-V_eV": {"adiabatic ionisation energy, to NMe2⁺ (rearranged)": 5.76, "adiabatic electron affinity": 0.47}, "notes": ["NMe2⁺ has 1 stretched or broken C–H bond (1.97 Å) and 1 new N–H contact at a bonding distance (1.02 Å).", "In the search's def2-SVP, the lowest form with the neutral's bonds is a triplet 3.2 eV higher, which may not be a minimum."]}], "thresholds": [{"bond dissociation energy at 0 K": "Zr(vinyl)(NMe2)3 → Zr(vinyl)(NMe2)2 + NMe2", "eV": {"ωB97M-V": 3.78, "PBE0-D3(BJ)": 3.64, "r²SCAN-D4": 3.5, "B2GP-PLYP-D3(BJ)": 3.9}, "agreement": "They agree on its sign, and span 0.40 eV (11% of ωB97M-V's).", "of_which_eV": {"zero-point": -0.12, "spin–orbit": 0.0}}, {"dissociative ionisation": "e⁻ + Zr(vinyl)(NMe2)3 → Zr(vinyl)(NMe2)2⁺ + NMe2 + 2 e⁻", "eV": {"ωB97M-V": 9.12, "PBE0-D3(BJ)": 8.95, "r²SCAN-D4": 8.86, "B2GP-PLYP-D3(BJ)": 9.17}, "agreement": "They agree on its sign, and span 0.31 eV (3% of ωB97M-V's).", "of_which_eV": {"zero-point": -0.08, "spin–orbit": 0.0}, "dissociation_energy_of_Zr(vinyl)(NMe2)3⁺_into_these_in_ωB97M-V_eV": 2.16}, {"dissociative ionisation": "e⁻ + Zr(vinyl)(NMe2)3 → Zr(vinyl)(NMe2)2 + NMe2⁺ (rearranged) + 2 e⁻", "eV": {"ωB97M-V": 9.54, "PBE0-D3(BJ)": 9.52, "r²SCAN-D4": 9.5, "B2GP-PLYP-D3(BJ)": 9.64}, "agreement": "They agree on its sign, and span 0.14 eV (1% of ωB97M-V's).", "of_which_eV": {"zero-point": 0.03, "spin–orbit": 0.0}, "dissociation_energy_of_Zr(vinyl)(NMe2)3⁺_into_these_in_ωB97M-V_eV": 2.58}, {"dissociative attachment": "e⁻ + Zr(vinyl)(NMe2)3 → Zr(vinyl)(NMe2)2⁻ + NMe2", "eV": {"ωB97M-V": 3.69, "PBE0-D3(BJ)": 3.55, "r²SCAN-D4": 3.4, "B2GP-PLYP-D3(BJ)": 3.7}, "agreement": "They agree on its sign, and span 0.30 eV (8% of ωB97M-V's).", "of_which_eV": {"zero-point": -0.2, "spin–orbit": 0.0}, "dissociation_energy_of_Zr(vinyl)(NMe2)3⁻_into_these_in_ωB97M-V_eV": 3.57}, {"dissociative attachment": "e⁻ + Zr(vinyl)(NMe2)3 → Zr(vinyl)(NMe2)2 + NMe2⁻", "eV": {"ωB97M-V": 3.32, "PBE0-D3(BJ)": 3.24, "r²SCAN-D4": 3.1, "B2GP-PLYP-D3(BJ)": 3.44}, "agreement": "They agree on its sign, and span 0.34 eV (10% of ωB97M-V's).", "of_which_eV": {"zero-point": -0.2, "spin–orbit": 0.0}, "dissociation_energy_of_Zr(vinyl)(NMe2)3⁻_into_these_in_ωB97M-V_eV": 3.19}, {"ion pair": "e⁻ + Zr(vinyl)(NMe2)3 → Zr(vinyl)(NMe2)2⁺ + NMe2⁻ + e⁻", "eV": {"ωB97M-V": 8.65, "PBE0-D3(BJ)": 8.56, "r²SCAN-D4": 8.46, "B2GP-PLYP-D3(BJ)": 8.71}, "agreement": "They agree on its sign, and span 0.25 eV (3% of ωB97M-V's).", "of_which_eV": {"zero-point": -0.16, "spin–orbit": 0.0}}]}], "notes": ["In ωB97M-V the lowest dissociative ionisation here is e⁻ + Zr(vinyl)(NMe2)3 → Zr(NMe2)3⁺ + C2H3 + 2 e⁻, at 8.78 eV. It's the lowest in the other methods too.", "In ωB97M-V the lowest dissociative attachment here is e⁻ + Zr(vinyl)(NMe2)3 → Zr(NMe2)3 + C2H3⁻, at 2.91 eV. It's the lowest in the other methods too."]}, "structures": [{"species": "Zr(vinyl)(NMe2)3", "spin": "singlet", "in_ωB97X-D3(BJ)": {"parts": [{"part": "Zr", "count": 1, "Hirshfeld_charge_e": 0.64}, {"part": "vinyl", "count": 1, "distances_Å": {"Zr–C": 2.261}, "Hirshfeld_charge_e": -0.26}, {"part": "NMe2", "count": 3, "distances_Å": {"Zr–N": 2.028}, "Hirshfeld_charge_e": -0.12}], "angles_degrees": {"C–Zr–N": [107, 108], "N–Zr–N": [111, 112]}, "zero_point_energy_eV": 7.809, "atoms_Å": "Zr 0.000 0.000 0.000; C -2.388 -1.107 1.726; C -1.224 -0.442 1.849; H -3.050 -1.339 2.574; H -2.751 -1.464 0.750; H -0.969 -0.140 2.880; C 2.396 0.419 1.530; N 1.937 -0.414 0.434; C 2.921 -1.361 -0.034; H 2.683 -0.177 2.418; H 3.263 1.048 1.246; H 1.592 1.108 1.857; H 2.506 -1.967 -0.855; H 3.829 -0.855 -0.416; H 3.243 -2.053 0.770; C -0.561 -2.588 -1.124; N -0.722 -1.190 -1.479; C -1.402 -0.980 -2.735; H -0.046 -2.684 -0.147; H -1.533 -3.108 -1.017; H 0.045 -3.142 -1.867; H -2.421 -1.417 -2.730; H -1.498 0.097 -2.942; H -0.853 -1.437 -3.581; C -1.643 2.264 -0.721; N -0.252 1.969 -0.423; C 0.608 3.128 -0.456; H -1.775 2.674 -1.742; H -2.257 1.344 -0.657; H -2.079 2.985 -0.003; H 1.645 2.840 -0.218; H 0.292 3.897 0.276; H 0.615 3.607 -1.455"}}, {"species": "Zr(vinyl)(NMe2)3⁺", "spin": "doublet", "⟨S²⟩_in_ωB97M-V": 0.76, "starts_relaxed": {"by the learned potential": 40, "by DFT": 3}, "in_ωB97X-D3(BJ)": {"parts": [{"part": "Zr", "count": 1, "Hirshfeld_charge_e": 0.66, "Hirshfeld_spin": 0.0}, {"part": "vinyl", "count": 1, "distances_Å": {"Zr–C": 2.178}, "Hirshfeld_charge_e": -0.04, "Hirshfeld_spin": 0.01}, {"part": "NMe2", "count": 1, "distances_Å": {"Zr–N": 2.264}, "Hirshfeld_charge_e": 0.39, "Hirshfeld_spin": 0.93}, {"part": "NMe2", "count": 1, "distances_Å": {"Zr–N": 1.997}, "Hirshfeld_charge_e": 0.0, "Hirshfeld_spin": 0.06}, {"part": "NMe2", "count": 1, "distances_Å": {"Zr–N": 1.997}, "Hirshfeld_charge_e": -0.02, "Hirshfeld_spin": 0.0}], "angles_degrees": {"C–Zr–N": [97, 117, 118], "N–Zr–N": [98, 103, 117]}, "zero_point_energy_eV": 7.798, "atoms_Å": "Zr 0.000 0.000 0.000; C -0.968 -0.429 2.284; C 0.348 -0.221 2.139; H -1.670 -0.487 1.406; H -1.531 -0.569 3.214; H 0.990 -0.172 3.023; C 2.839 -1.480 -0.230; N 2.143 -0.296 -0.667; C 2.906 0.594 -1.503; H 3.252 -2.024 -1.098; H 3.690 -1.190 0.413; H 2.169 -2.140 0.338; H 2.336 1.505 -1.722; H 3.864 0.850 -1.016; H 3.157 0.081 -2.451; C -0.926 -1.267 -2.398; N -0.814 -1.543 -0.970; C -1.296 -2.859 -0.583; H -0.497 -0.273 -2.635; H -0.367 -2.009 -2.996; H -1.975 -1.263 -2.739; H -0.731 -3.656 -1.098; H -1.182 -3.004 0.501; H -2.363 -2.982 -0.839; C 0.188 2.815 0.221; N -0.424 1.833 -0.670; C -1.216 2.430 -1.732; H -0.566 3.440 0.730; H 0.775 2.310 1.015; H 0.883 3.479 -0.324; H -1.687 1.651 -2.350; H -0.593 3.064 -2.388; H -2.020 3.062 -1.316"}}, {"species": "Zr(vinyl)(NMe2)3⁻", "spin": "doublet", "⟨S²⟩_in_ωB97M-V": 0.77, "starts_relaxed": {"by the learned potential": 40, "by DFT": 3}, "in_ωB97X-D3(BJ)": {"parts": [{"part": "Zr", "count": 1, "Hirshfeld_charge_e": 0.57, "Hirshfeld_spin": 0.51}, {"part": "vinyl", "count": 1, "distances_Å": {"Zr–C": 2.143}, "Hirshfeld_charge_e": -0.56, "Hirshfeld_spin": 0.39}, {"part": "NMe2", "count": 1, "distances_Å": {"Zr–N": 2.108}, "Hirshfeld_charge_e": -0.32, "Hirshfeld_spin": 0.02}, {"part": "NMe2", "count": 2, "distances_Å": {"Zr–N": 2.117}, "Hirshfeld_charge_e": -0.35, "Hirshfeld_spin": 0.04}], "angles_degrees": {"C–Zr–N": [108, 117], "N–Zr–N": [107, 108, 109]}, "zero_point_energy_eV": 7.632, "atoms_Å": "Zr 0.000 0.000 0.000; C -0.542 -2.846 1.825; C 0.059 -1.767 1.210; H 0.003 -3.581 2.437; H -1.623 -3.025 1.727; H 1.166 -1.720 1.404; C -2.802 1.429 -0.082; N -1.881 0.562 -0.770; C -2.389 0.112 -2.039; H -3.040 2.348 -0.667; H -3.776 0.935 0.139; H -2.374 1.757 0.881; H -3.336 -0.466 -1.944; H -2.603 0.956 -2.737; H -1.653 -0.543 -2.537; C 1.324 0.730 -2.658; N 1.303 -0.293 -1.643; C 2.313 -1.292 -1.875; H 0.539 1.486 -2.468; H 2.297 1.274 -2.712; H 1.134 0.324 -3.680; H 2.273 -2.063 -1.089; H 2.182 -1.809 -2.853; H 3.346 -0.867 -1.884; C 1.390 1.612 2.450; N 0.707 1.606 1.184; C 0.643 2.927 0.608; H 1.420 0.594 2.870; H 2.441 1.981 2.372; H 0.887 2.265 3.201; H 0.095 3.651 1.256; H 0.111 2.905 -0.361; H 1.649 3.371 0.421"}}], "run_times": ["ωB97X-D3(BJ) relaxations of a neutral species, with its vibrations, and its single points in four functionals and with spin–orbit coupling, and its ions at that structure, its Hartree–Fock orbitals and its dipole in small fields, in PySCF, 3 runs (24 to 33 atoms): 1,022 to 2,903 s each on 16 vCPUs (AMD EPYC).", "search over the ions' shapes, conformers and spins, with the learned potential OrbMol-v2, 5 runs (5 to 33 atoms): 47 to 292 s each on 4 vCPUs (AMD EPYC, Intel Xeon).", "ωB97X-D3(BJ) relaxations of a cation, with its vibrations, and its single points in four functionals and with spin–orbit coupling, in PySCF, 3 runs (24 to 33 atoms): 1,006 to 3,310 s each on 16 vCPUs (AMD EPYC, Intel Xeon).", "ωB97X-D3(BJ) relaxations of an anion, with its vibrations, and its single points in four functionals and with spin–orbit coupling, in PySCF, 3 runs (24 to 33 atoms): 1,886 to 5,099 s each on 16 vCPUs (AMD EPYC).", "ωB97X-D3(BJ) relaxations of a neutral species, with its vibrations, and its single points in four functionals and with spin–orbit coupling, and its ions at that structure, its Hartree–Fock orbitals and its dipole in small fields, in PySCF, 2 runs (5 to 9 atoms): 86 to 333 s each on 4 vCPUs (AMD EPYC).", "ωB97X-D3(BJ) relaxations of a cation, with its vibrations, and its single points in four functionals and with spin–orbit coupling, in PySCF, 2 runs (5 to 9 atoms): 48 to 185 s each on 4 vCPUs (AMD EPYC, Intel Xeon).", "ωB97X-D3(BJ) relaxations of an anion, with its vibrations, and its single points in four functionals and with spin–orbit coupling, in PySCF, 2 runs (5 to 9 atoms): 56 to 236 s each on 4 vCPUs (AMD EPYC).", "search over shapes, conformers and spins, with the learned potential OrbMol-v2 (24 atoms): 90 s on 4 vCPUs (AMD EPYC)."]}